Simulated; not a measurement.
{"material": "amorphous SiO₂/largely crystalline HfO₂ with an oxide layer of 75% Ti and 25% C", "family": "dipole layers between amorphous silica and largely crystalline hafnia", "design": {"dopant": "Ti", "codopant": "C", "share": 25}, "added_cations_1e14_per_cm2": {"C": 1.81, "Ti": 5.44}, "method": "Learned potentials made this structure. NEP89 quenched the two films, and PET-MAD relaxed them, and then, with every mass set to 25 u, melted the middle of the stack at 5000 K, held it at 3200 K for 4.5 ps, cooled it to 1400 K in 9 ps and then to 100 K, and relaxed it. r²SCAN at 500 eV (PAW, Γ point, dipole correction) then relaxed it for up to 12 steps, towards 0.12 eV/Å. Atoms tagged 0 stayed where the potentials put them, and those tagged 2 moved as one body. The undoped stacks' and crystalline oxides' values were calculated beforehand in the DFT code, with the same PAW files. A threshold shift is the vacuum step of a blank, which is the same stack with a layer of HfO₂, less this stack's. In trials with C alone, no chain of bonds joined the silica to the hafnia in 12 of 16 cells. The shift of such a cell is that of two separate faces with the oxide between them, and not of a bonded gate stack. About half of the carbon was free CO₂.", "check_against_measurements": "This method missed its check: for six elements, differences between mean shifts were 0.32 V off, where 0.25 was allowed and predicting no change gives 0.44. That supports a large change's direction, and not its size. The other quantities are unchecked. No measured shift was compared for C. Measured with Ti alone, in other stacks: about +0.25 V for 1 nm of its oxide (Maeng et al., Applied Physics Letters 96, 082905, 2010).", "limits": "There is no silicon channel, gate metal or fixed charge, and the layer was put at the interface by hand. The potentials have no explicit long-range electrostatics. PET-MAD's energies favour large dipoles more than r²SCAN's do, so it probably exaggerates differences between layers. The slab's free faces can set its gap. The melt's height is fixed by an assumed volume for each oxide, which the added thickness mostly repeats.", "note": "This is one small glass. Its step scatters from glass to glass by 0.6 to 1.2 V, depending on the layer, so only the mean of many is a prediction. A state's shares are as the DFT code divides it among the atoms, and another division would give other shares.", "zero_of_the_shifts": "The blank only adds HfO₂ to HfO₂, which should shift nothing, yet its vacuum step lies 0.26 ± 0.05 V from that of the stack with no layer, for an unknown cause. So the zero of these shifts is unsure by about that much, and those from the blank were mostly more negative than the measured ones. This layer's mean shift is negative from the blank and positive from the stack with no layer, so the calculation doesn't show which way it moves a threshold.", "threshold_shift_of_all_cells_V": {"mean": -0.143, "standard_error": 0.059, "cells": 124, "mean_from_the_stack_with_no_layer": 0.131}, "r2SCAN": {"vacuum_step_hafnia_less_silica_eV": -1.416, "slab_gap_eV": 3.205, "highest_filled_state_shares": {"O": 0.94, "Si": 0.0, "Hf": 0.05, "C": 0.0, "Ti": 0.0}, "lowest_empty_state_shares": {"O": 0.2, "Si": 0.0, "Hf": 0.05, "C": 0.0, "Ti": 0.76}, "threshold_shift_V": 0.418, "largest_force_left_eV_per_angstrom": 0.106, "dopants": {"C": {"effective_coordination_number": 2.48, "oxygen_bond_angstrom": 1.22, "share_of_its_oxygens_on_Si": 0.0, "share_of_its_oxygens_on_Hf": 0.2}, "Ti": {"effective_coordination_number": 4.66, "oxygen_bond_angstrom": 1.901, "share_of_its_oxygens_on_Si": 0.09, "share_of_its_oxygens_on_Hf": 0.74}}, "Si_O_Si_bridges": 47, "oxygens_on_one_Si": 2, "O_O_bonds": 0}, "structure_from_the_learned_potentials": {"cell_angstrom": [10.5, 10.5, 30.0], "elements": "O O Si Si Si Si O Si O O O Si O O O O O O O O Si Si Si Si O O O O O O O Si O O O O O O Si O Si O O O Si Si Si Si O O Si Si Si O O O Si O O O O O O Si Si Si O O O O O O Hf O O O Hf O Hf O O Hf Hf O Hf O O O O Hf O Hf Hf O O O O O O O O O O O O O O O O Hf O O Hf Hf O Hf O O O O Hf Hf Hf O Hf Hf Hf Hf O O O O O O Hf O O O O Hf Hf O O Hf O O C O Ti Ti Ti O O O O O Ti C O Ti O O O Ti O O O O", "tags": "010000111110011101010010010000100010011011011011111011111011000100110000112111222221222122211122112221212111111212222112121212211211222112112121111111111111111111111111", "positions_angstrom": [[1.488, 1.186, 7.297], [3.652, 1.493, 10.188], [5.208, 3.607, 6.641], [2.001, 6.512, 8.862], [0.108, 1.765, 7.991], [2.524, 10.424, 7.071], [0.279, 3.694, 11.414], [8.1, 0.976, 12.465], [3.394, 3.262, 12.068], [3.982, 0.579, 12.616], [6.966, 2.153, 12.402], [10.142, 4.735, 8.291], [2.964, 9.984, 8.59], [9.698, 8.744, 10.681], [4.732, 9.62, 10.559], [8.147, 0.373, 13.976], [0.076, 7.246, 5.498], [8.645, 8.003, 12.936], [6.92, 10.474, 6.51], [5.996, 9.284, 12.858], [5.449, 0.636, 6.843], [6.545, 5.991, 6.783], [4.111, 4.706, 11.877], [3.738, 6.014, 6.506], [5.057, 3.62, 8.257], [6.602, 3.778, 10.279], [7.717, 6.801, 6.027], [5.443, 2.107, 6.164], [2.614, 6.814, 5.673], [1.752, 9.341, 6.139], [2.266, 7.157, 10.316], [5.653, 4.68, 9.321], [9.348, 0.839, 7.482], [1.266, 7.563, 7.866], [6.231, 6.805, 13.103], [9.539, 5.99, 7.471], [3.376, 6.123, 8.091], [3.451, 8.446, 12.448], [9.527, 4.688, 11.113], [9.103, 8.836, 6.612], [4.554, 9.596, 12.174], [0.182, 1.706, 9.619], [10.342, 3.314, 7.511], [7.791, 10.496, 11.199], [6.853, 3.679, 11.876], [9.23, 7.217, 6.427], [3.183, 1.706, 11.721], [7.035, 8.035, 12.482], [4.474, 5.162, 10.349], [9.154, 4.464, 9.548], [0.278, 2.08, 11.208], [4.172, 0.146, 9.469], [2.435, 7.288, 11.935], [8.287, 4.385, 12.101], [9.913, 6.212, 11.341], [0.969, 7.764, 12.531], [9.941, 7.705, 11.933], [7.96, 9.428, 8.707], [1.604, 1.415, 11.839], [7.17, 8.026, 10.846], [6.523, 4.466, 6.215], [3.907, 4.44, 6.078], [3.986, 0.092, 6.324], [8.166, 9.208, 10.287], [1.427, 7.761, 6.249], [8.323, 10.082, 7.28], [5.571, 4.409, 12.591], [3.118, 5.871, 12.447], [5.176, 6.732, 6.316], [1.083, 5.178, 8.902], [6.45, 5.825, 8.433], [5.37, 0.556, 8.463], [7.334, 1.58, 20.284], [3.273, 0.12, 15.653], [7.513, 4.282, 22.68], [9.492, 1.782, 16.263], [6.3, 8.292, 17.069], [9.477, 5.755, 20.783], [7.513, 8.063, 24.059], [0.518, 6.816, 22.478], [4.013, 4.288, 22.69], [5.764, 5.398, 22.964], [4.011, 8.066, 24.065], [9.331, 8.456, 20.551], [5.763, 0.154, 22.972], [0.513, 4.287, 22.689], [9.263, 1.517, 24.452], [3.755, 0.192, 18.683], [2.262, 1.522, 24.459], [4.013, 2.818, 24.083], [5.763, 1.519, 24.45], [0.47, 7.192, 20.371], [7.531, 7.437, 20.444], [2.604, 2.832, 20.008], [2.263, 9.214, 24.496], [2.263, 3.966, 24.503], [6.424, 10.04, 16.222], [7.421, 2.397, 16.19], [9.259, 3.962, 24.501], [0.516, 9.541, 22.68], [4.005, 1.568, 22.496], [7.566, 8.463, 18.629], [2.262, 6.771, 24.443], [7.381, 4.806, 14.795], [7.512, 1.564, 22.494], [4.722, 4.706, 15.188], [9.111, 9.672, 16.694], [5.402, 5.45, 20.836], [7.799, 3.362, 19.39], [5.881, 4.386, 19.136], [6.417, 5.014, 17.207], [4.001, 6.817, 22.479], [9.196, 9.78, 18.785], [0.515, 8.064, 24.064], [5.765, 9.21, 24.491], [2.263, 0.16, 22.977], [7.513, 9.537, 22.673], [5.738, 8.122, 20.787], [10.134, 6.438, 15.268], [4.011, 9.541, 22.68], [2.186, 9.536, 18.746], [0.513, 2.817, 24.084], [4.087, 1.323, 20.284], [9.264, 6.767, 24.431], [0.665, 1.651, 20.337], [9.263, 5.398, 22.963], [2.263, 5.404, 22.968], [4.209, 7.023, 20.336], [5.793, 0.338, 20.867], [5.766, 3.964, 24.502], [5.546, 2.731, 20.26], [2.233, 0.36, 20.84], [5.761, 6.77, 24.43], [0.515, 1.569, 22.497], [7.513, 2.815, 24.08], [2.192, 5.576, 20.872], [9.308, 0.747, 20.727], [9.262, 9.207, 24.489], [3.722, 5.396, 18.757], [9.191, 4.765, 18.999], [9.264, 0.154, 22.972], [2.402, 8.156, 17.18], [7.511, 6.81, 22.476], [0.629, 6.907, 16.973], [0.605, 0.369, 18.767], [4.94, 3.078, 17.721], [4.045, 0.945, 15.434], [9.215, 6.244, 17.578], [8.588, 5.785, 15.872], [8.052, 0.311, 15.833], [5.974, 5.99, 14.718], [0.238, 3.433, 19.494], [7.335, 7.17, 15.734], [2.166, 5.714, 16.579], [9.029, 3.895, 16.819], [0.773, 5.806, 18.809], [3.619, 6.687, 17.067], [8.675, 2.716, 16.427], [9.562, 1.547, 12.1], [2.128, 4.515, 19.431], [4.752, 7.677, 18.36], [4.812, 1.786, 15.192], [4.844, 7.259, 15.822], [5.751, 3.622, 16.271], [2.376, 8.126, 20.192], [0.298, 8.318, 18.537], [7.786, 0.675, 18.61], [7.393, 5.826, 19.358]]}, "structure_after_r2SCAN": {"cell_angstrom": [10.5, 10.5, 30.0], "elements": "O O Si Si Si Si O Si O O O Si O O O O O O O O Si Si Si Si O O O O O O O Si O O O O O O Si O Si O O O Si Si Si Si O O Si Si Si O O O Si O O O O O O Si Si Si O O O O O O Hf O O O Hf O Hf O O Hf Hf O Hf O O O O Hf O Hf Hf O O O O O O O O O O O O O O O O Hf O O Hf Hf O Hf O O O O Hf Hf Hf O Hf Hf Hf Hf O O O O O O Hf O O O O Hf Hf O O Hf O O C O Ti Ti Ti O O O O O Ti C O Ti O O O Ti O O O O", "tags": "010000111110011101010010010000100010011011011011111011111011000100110000112111222221222122211122112221212111111212222112121212211211222112112121111111111111111111111111", "positions_angstrom": [[1.488, 1.186, 7.297], [3.65, 1.496, 10.175], [5.208, 3.607, 6.641], [2.001, 6.512, 8.862], [0.108, 1.765, 7.991], [2.524, 10.424, 7.071], [0.28, 3.733, 11.392], [8.126, 0.98, 12.461], [3.41, 3.254, 12.05], [3.97, 0.56, 12.581], [6.992, 2.17, 12.449], [10.142, 4.735, 8.291], [2.964, 9.984, 8.59], [9.736, 8.803, 10.678], [4.73, 9.606, 10.544], [8.21, 0.245, 13.893], [0.076, 7.246, 5.498], [8.665, 8.036, 12.907], [6.92, 10.474, 6.51], [5.993, 9.262, 12.834], [5.449, 0.636, 6.843], [6.545, 5.991, 6.783], [4.096, 4.704, 11.86], [3.738, 6.014, 6.506], [5.057, 3.62, 8.257], [6.565, 3.773, 10.317], [7.717, 6.801, 6.027], [5.443, 2.107, 6.164], [2.614, 6.814, 5.673], [1.752, 9.341, 6.139], [2.27, 7.147, 10.318], [5.653, 4.68, 9.321], [9.348, 0.839, 7.482], [1.266, 7.563, 7.866], [6.329, 6.753, 12.908], [9.539, 5.99, 7.471], [3.376, 6.123, 8.091], [3.456, 8.431, 12.437], [9.524, 4.721, 11.091], [9.103, 8.836, 6.612], [4.552, 9.579, 12.151], [0.175, 1.719, 9.617], [10.342, 3.314, 7.511], [7.799, 10.559, 11.154], [6.858, 3.688, 11.909], [9.23, 7.217, 6.427], [3.177, 1.701, 11.702], [7.073, 8.068, 12.416], [4.475, 5.173, 10.35], [9.136, 4.474, 9.535], [0.276, 2.115, 11.198], [4.172, 0.146, 9.469], [2.437, 7.282, 11.932], [8.281, 4.425, 12.075], [9.901, 6.254, 11.284], [0.976, 7.756, 12.522], [9.955, 7.733, 11.908], [7.96, 9.428, 8.707], [1.599, 1.441, 11.827], [7.212, 8.076, 10.794], [6.523, 4.466, 6.215], [3.907, 4.44, 6.078], [3.986, 0.092, 6.324], [8.205, 9.261, 10.274], [1.427, 7.761, 6.249], [8.323, 10.082, 7.28], [5.545, 4.421, 12.641], [3.116, 5.863, 12.457], [5.176, 6.732, 6.316], [1.083, 5.178, 8.902], [6.45, 5.825, 8.433], [5.37, 0.556, 8.463], [7.587, 0.988, 19.905], [3.678, 0.018, 15.455], [7.735, 3.708, 22.312], [9.801, 1.343, 16.103], [6.292, 8.008, 16.843], [9.83, 5.115, 20.461], [7.736, 7.488, 23.691], [0.74, 6.242, 22.109], [4.235, 3.713, 22.321], [5.986, 4.824, 22.595], [4.234, 7.491, 23.697], [9.536, 7.897, 20.205], [5.986, -0.42, 22.604], [0.735, 3.712, 22.321], [9.485, 0.943, 24.084], [4.041, -0.463, 18.345], [2.484, 0.947, 24.091], [4.235, 2.243, 23.715], [5.986, 0.945, 24.081], [0.667, 6.632, 20.02], [7.649, 7.031, 20.132], [2.834, 2.213, 19.581], [2.486, 8.64, 24.128], [2.485, 3.392, 24.134], [6.549, 9.764, 16.033], [7.776, 2.093, 15.918], [9.482, 3.388, 24.133], [0.738, 8.966, 22.311], [4.228, 0.994, 22.128], [7.657, 8.076, 18.346], [2.484, 6.197, 24.074], [7.327, 4.51, 14.593], [7.734, 0.99, 22.126], [4.856, 4.69, 15.452], [9.299, 9.179, 16.375], [5.505, 4.819, 20.454], [8.098, 2.823, 19.18], [6.24, 3.798, 18.894], [7.092, 4.431, 17.085], [4.223, 6.242, 22.111], [9.437, 9.238, 18.441], [0.737, 7.49, 23.696], [5.987, 8.636, 24.123], [2.485, -0.414, 22.609], [7.735, 8.962, 22.305], [5.805, 7.536, 20.43], [10.107, 6.041, 14.998], [4.234, 8.967, 22.311], [2.404, 8.946, 18.353], [0.735, 2.243, 23.716], [4.317, 0.708, 19.928], [9.486, 6.193, 24.063], [0.919, 1.096, 19.951], [9.485, 4.823, 22.595], [2.485, 4.83, 22.6], [4.317, 6.385, 19.929], [6.056, -0.264, 20.486], [5.988, 3.389, 24.134], [5.798, 2.099, 19.871], [2.462, -0.206, 20.482], [5.984, 6.196, 24.062], [0.737, 0.995, 22.128], [7.735, 2.241, 23.712], [2.432, 4.998, 20.5], [9.528, 0.143, 20.34], [9.484, 8.633, 24.121], [3.765, 4.816, 18.281], [9.426, 4.271, 18.67], [9.487, -0.42, 22.604], [2.563, 7.621, 16.805], [7.734, 6.236, 22.107], [0.784, 6.446, 16.615], [0.853, -0.169, 18.395], [5.299, 2.695, 17.368], [4.446, 0.822, 15.162], [9.367, 5.868, 17.369], [8.626, 5.382, 15.728], [8.223, -0.038, 15.763], [6.04, 5.894, 14.482], [0.479, 2.888, 19.128], [7.361, 6.81, 15.608], [2.256, 5.257, 16.032], [9.458, 3.518, 16.449], [0.979, 5.273, 18.408], [3.802, 6.01, 16.555], [9.043, 2.331, 16.154], [9.565, 1.601, 12.1], [2.303, 3.925, 19.053], [4.892, 7.008, 17.99], [5.195, 1.657, 14.828], [4.912, 7.147, 15.43], [6.142, 3.356, 15.991], [2.558, 7.557, 19.831], [0.498, 7.811, 18.205], [8.092, 0.241, 18.135], [7.661, 5.315, 19.273]]}, "run_times": ["melt and quench of 2 cells with the learned potential PET-MAD, 64 runs (168 atoms): 2,254 to 6,858 s each on 4 vCPUs (AMD EPYC, Intel Xeon).", "r²SCAN relaxation, 124 runs (168 atoms): 97 to 1,110 s each on 16 vCPUs (AMD EPYC, Intel Xeon).", "HSE06 single point, 4 runs (168 atoms): 434 to 783 s each on 16 vCPUs (AMD EPYC, Intel Xeon)."]}